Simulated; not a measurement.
{"formula": "LiMgAuSn", "space_group": "F-43m", "property": "band gap", "method": {"name": "HSE06, without phonons or spin–orbit coupling, but for the values that name the coupling", "program": "dft", "known_error": "In our tests HSE06 closed several narrow gaps, of up to 0.3 eV, and an optical one of 0.75 eV. A zero can also be false where the real crystal has a lower symmetry."}, "structure": {"cell": {"a": 6.626}, "sites": [["Li", "4a", 0, 0, 0], ["Mg", "4c", 0.25, 0.25, 0.25], ["Au", "4b", 0.5, 0.5, 0.5], ["Sn", "4d", 0.75, 0.75, 0.75]], "relaxed_in": "r²SCAN", "starting_structure": "a calculated one from the Materials Project"}, "values": {"band_gap_eV": 0.0, "band_gap_with_spin_orbit_eV": 0.0}, "ground_state": {"method": "r²SCAN", "program": "dft", "energy_above_hull_meV_per_atom": 72, "band_gap_eV": 0.0, "band_gap_with_spin_orbit_eV": 0.0, "magnetic_order": "none"}, "notes_on_the_results": {"notes": ["When HSE06 is made self-consistent with spin–orbit coupling, there is still no gap."]}, "run_times": {"this_property": ["HSE06 single point with band energies (4 atoms, 6×6×6 k-mesh, bands at 1 k-point): 16 s on 16 vCPUs (AMD EPYC).", "r²SCAN+SOC single point with band energies (4 atoms, 7×7×7 k-mesh, with a search for the band edges over many further k-points): 12 s on 4 vCPUs (AMD EPYC).", "HSE06+SOC single point with band energies (4 atoms, 6×6×6 k-mesh, bands at 1 k-point): 53 s on 16 vCPUs (AMD EPYC).", "Together these used 19 vCPU-minutes."]}}